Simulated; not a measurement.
{"formula": "C12H17NO4", "space_group": "P-1", "property": "orbital make-up of the electronic states", "method": {"name": "r²SCAN+rVV10, with Löwdin's projections of the states", "program": "our DFT code", "known_error": "In our tests on 61 crystals, our DFT code and VASP agreed within 0.05 eV on a centre and 1 point on a share nine times in ten, but another choice of orbitals often changes a share by 10 to 60% of itself, and typically moves a centre by 0.1 eV, or by 0.3 for an early metal's d and 0.7 for a metal's p."}, "notes": ["Our DFT code projects the states on free atoms' orbitals, made orthogonal by Löwdin's method, and our own script averages over energy, so counts and shares are approximate.", "A shell's centre is the mean energy of the middle 80% of its filled states, over all its element's atoms, and its marks are the means around their 10% and 90% points. Its count includes its share of the bonds, so a formally empty shell has one too.", "Energies are from the valence-band top, and states are counted down to −12 eV. A shell may have gaps between its marks, so its centre is a mean and needn't be a level. Weight in a distant band can pull a mark far out, and the centre too.", "The shares of the highest filled and the lowest empty state are means over any states that are degenerate with them. Those within 0.3 eV can differ, since a flatter band nearby can outweigh that state.", "The rest of the states lies in shells that aren't named, such as most elements' outer s, or in no orbital, as between the atoms.", "The remaining notes are on the crystal's structure and ground state.", "In a crystal of molecules, the gap in r²SCAN+rVV10 was typically 35 to 45% narrower than by G₀W₀ in our tests."], "caution": "Some of these results are doubtful; see the notes after them.", "values": {"filled_shells": {"C 2p": {"electrons_per_atom": 2.7, "centre_eV": -5.28, "lower_mark_eV": -9.1, "upper_mark_eV": -1.7}, "H 1s": {"electrons_per_atom": 0.6, "centre_eV": -5.76, "lower_mark_eV": -9.6, "upper_mark_eV": -2.2}, "O 2p": {"electrons_per_atom": 4.7, "centre_eV": -3.84, "lower_mark_eV": -8.1, "upper_mark_eV": -1.1}, "N 2p": {"electrons_per_atom": 3.4, "centre_eV": -6.42, "lower_mark_eV": -10.4, "upper_mark_eV": -1.7}}, "shares_within_0.3_eV_of_the_valence_band_top_percent": {"C 2p": 64, "O 2p": 25, "N 2p": 6, "H 1s": 4, "the rest": 1}, "shares_within_0.3_eV_of_the_conduction_band_bottom_percent": {"C 2p": 72, "N 2p": 18, "O 2p": 5, "H 1s": 1, "the rest": 4}, "shares_of_the_highest_filled_state_percent": {"C 2p": 63, "O 2p": 26, "N 2p": 6, "H 1s": 4, "the rest": 1}, "shares_of_the_lowest_empty_state_percent": {"C 2p": 72, "N 2p": 18, "O 2p": 6, "H 1s": 1, "the rest": 3}}, "structure": {"cell": {"a": 6.52, "b": 8.429, "c": 10.984, "alpha": 85.9, "beta": 77.54, "gamma": 77.86}, "sites": [["C", "2i", -0.0131, 0.2284, 0.3764], ["C", "2i", 0.0765, 0.8037, 0.1633], ["C", "2i", 0.0901, 0.7758, 0.0394], ["C", "2i", 0.0861, 0.2087, 0.6171], ["C", "2i", 0.0742, 0.2905, 0.9898], ["C", "2i", 0.0961, 0.2292, 0.7426], ["C", "2i", 0.2117, 0.2377, 0.3901], ["C", "2i", 0.2691, 0.8149, 0.9385], ["C", "2i", 0.2465, 0.3225, 0.9011], ["C", "2i", 0.2668, 0.2904, 0.774], ["C", "2i", 0.2769, 0.3887, 0.3207], ["C", "2i", 0.3716, 0.0844, 0.3399], ["H", "2i", -0.0112, 0.23, 0.276], ["H", "2i", 0.0456, 0.8413, 0.3998], ["H", "2i", 0.0533, 0.8865, 0.5839], ["H", "2i", 0.063, 0.3193, 0.0861], ["H", "2i", 0.2027, 0.8495, 0.1916], ["H", "2i", 0.1587, 0.4952, 0.3578], ["H", "2i", 0.2114, 0.9203, 0.8819], ["H", "2i", 0.2998, 0.6403, 0.5835], ["H", "2i", 0.3375, 0.7144, 0.8749], ["H", "2i", 0.275, 0.3792, 0.2216], ["H", "2i", 0.3385, 0.3024, 0.5398], ["H", "2i", 0.3965, 0.844, 0.9778], ["H", "2i", 0.3701, 0.3739, 0.9266], ["H", "2i", 0.3687, 0.0767, 0.2406], ["H", "2i", 0.4093, 0.8499, 0.3747], ["H", "2i", 0.4979, 0.486, 0.6798], ["H", "2i", 0.4666, 0.9042, 0.6535], ["O", "2i", 0.1614, 0.6383, 0.5644], ["O", "2i", 0.3109, 0.9492, 0.4102], ["O", "2i", 0.4313, 0.3148, 0.6895], ["O", "2i", 0.4834, 0.3992, 0.3357], ["N", "2i", 0.2198, 0.2515, 0.5209]], "relaxed_in": "r²SCAN+rVV10", "starting_structure": "a measured one from the Crystallography Open Database"}, "ground_state": {"method": "r²SCAN+rVV10", "program": "our DFT code", "energy_above_hull_meV_per_atom": 175, "magnetic_order": "none"}, "notes_on_the_results": {"notes": ["What a shell has below the lowest energy that is counted, as in the 2s bands of N, O and F, is left out, so its count can be short. That limit may run through a band here, so the marks and centres of N 2p may depend on it.", "The remaining notes are on the crystal's structure and ground state.", "Its volume ends 6% smaller than in the measured structure from which it began. The calculation leaves out thermal and zero-point expansion."]}, "run_times": {"this_property": ["Our DFT code, r²SCAN+rVV10 single point with density of states (68 atoms, 36 k-points, 378-point k-mesh for the density of states): 4.1 min on 16 vCPUs (Intel Xeon)."]}}